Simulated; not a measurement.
{"film": "Ni2Si", "face": "δ-Ni₂Si(100)", "precursor": "NiCl2", "co_reactants": ["SiCl4", "H2"], "about": "A calculated cycle of thermal atomic layer deposition (ALD), in growth on one face of the film itself, so it says nothing of nucleation on another material. Its values are calculated, and use a measurement only where they say so. The precursor and the process may never have been tried, and volatility wasn't calculated. * marks an adsorbed species, (g) a gas and (s) a solid. Formulas show which atoms are joined, and no multiple bonds.", "caveat": "In rev-vdW-DF2's tests of this slab with Cl, CO and an adatom, a finer k-mesh than the energies' moved an energy of adsorption by up to 0.007 eV (0.5%), a wider cell (where the site was the same) by 0.009 eV (0.7%), and more held layers by 0.07 eV (5.0%), where the percentages are of those energies' mean size. The film is taken to be this form of the crystal, though it may grow in another, or be amorphous.", "series": ["Thermal ALD on δ-Ni₂Si(100) with SiCl4 and then H2, in which the metal's precursor changes", "Thermal ALD on δ-Ni₂Si(100) from NiCl2, in which the co-reactant changes", "Thermal ALD from NiCl2 and SiCl4 and then H2, in which the film or its face changes"], "conditions": "NiCl2 at 10 Pa for 2 s, then SiCl4 at 100 Pa for 10 s, then H2 at 100 Pa for 10 s, each followed by 5 s in vacuum. Single NiCl2 units are in equilibrium with larger molecules, which are taken to land as such units with no barrier.", "method": {"slab": "The slab was cut from the crystal at rev-vdW-DF2's lattice (a = 5.016, b = 3.715, c = 7.040 Å), and is 6.9 Å thick, with its lowest 44% of atoms held and Ni outermost. In rev-vdW-DF2 it had the lowest surface energy, by only 1 to 3%, of 57 endings of 9 low-index faces that aren't polar, each in its smallest cell, at chemical potentials midway between those of the film's equilibria with its two neighbouring solids.", "dft": "Plane-wave PAW DFT in our DFT code. Each adsorbed fragment and each step was calculated alone on a slab about 11 to 14 Å wide. Learned potentials proposed poses and paths, and rev-vdW-DF2 gave the structures and the adsorbates' harmonic vibrations. r²SCAN+rVV10, optB88-vdW and RPBE are single points on those. optB88-vdW is close kin to rev-vdW-DF2, so their agreement shows little. RPBE has no dispersion, and can leave a molecule unbound on those structures, which acts as a false barrier to its landing, so its kinetics means little for bulky precursors.", "network": "The steps were listed by rule: the loss of each ligand, the scissions of small fragments, chosen transfers of H and of ligands, and the ways to volatile products. A step outside that list may be faster. A metal complex or silane that any of our cycles doses is taken only in the pose in which it lands, even where a step makes it on the face. Some have a form that is lower by 0.2 to about 2 eV, so such a step can be far too slow.", "rates": "Harmonic transition-state theory, on the adsorbates' own modes less a saddle's lowest, with those under 50 cm⁻¹ raised to that, and ideal gases with their full entropy. There's no tunnelling, and equivalent paths count once. Diffusion and a molecule's landing in its adsorbed state are assumed to have no barrier. An atom joins or leaves a solid, with no barrier, as a bare adatom. On a flat face a lone one usually lies well above the solid, so the last ligand may leave more easily at a real step or island. A metal atom can also do so with one of the face's O, as at a kink, and in a further run with one halogen. Either can give etching, which may or may not be real. Where DFT's layers of a compound film's own elements, or of Al or Zn, gather into islands, atoms also pass straight between those and the solids, which can speed etching as well as growth, though a step's values are a lone adatom's. Other atoms first have to leave theirs.", "simulation": "Our own mean-field rate equations, with 15 sites a nm² and nothing fitted to measurements, ran from the clean face for up to 100 cycles. Residues can go on building up for thousands, so even a growth that isn't marked as still changing may later fall, or stop. By-products never return, one with a metal, Si or B but no C or H leaves no faster than its vapour pressure in that functional allows (where it isn't also a reactant, and the calculated solids and 100 Pa of O2 can make it up; RPBE's is often many powers of ten above the others', and can give false etching), and the face keeps its structure. In a cycle, residues stay on top and block the face, and a solid that their chemical potentials favour is only noted. The precursor was also run by itself, on the steps that all its cycles on this face share, and once more with its metal's carbides, nitrides, oxides and phosphides free to grow and one atomic layer of the film within reach. Any carbon of its own can also become graphite, with no barrier, in a third such run, and in no other. In those three its own O, and its N except on a nitride, are crowded as its other fragments are. No other solid has a surface of its own, so the model can miss the growth of an oxide that ends a real window. The cycles ended sooner only where they repeated exactly, or were very slow to integrate. Any others are marked as still changing if their deposit varied by over 5% plus 0.005 atoms a nm² in the last 30, unless they swing. A swing's mean can depend on the time steps. The metal and each calculated compound of the film's two elements can grow, with no barrier to nucleation or to mixing, though a bare metal atom reaches a compound only through its pure solid, and one atomic layer of the earlier film can react in each cycle, or in the whole of a reactant's run by itself. Many windows rest on that depth. Si or B that nothing takes up stays adsorbed, so its dose limits itself by assumption. Bare foreign adatoms that are under 1e-20 a site name no solid, unless the face also holds islands of them, or bare carbon chains.", "crowding": "A fragment's binding weakens as in DFT's layers of it, or of one with the same two or more atoms other than H, and steeply beyond the densest, which a small cell can make too sharp for a large ligand. Any other, and NH3, is raised by the layer's spreading pressure times its van der Waals footprint, and if it's volatile by at most its binding. Any attraction in DFT's layers is left out, unless single atoms gather into islands. A gas with a calculated vapour pressure counts as volatile above 1e-4 Pa, a sharp switch that can itself start or stop the growth. Only this cycle's own layers lend their curves, so another cycle on this face may crowd the same fragment differently. A molecule that may lie on top of the layer takes almost no room, so one that evaporates slowly can pile up past a layer. A metal complex's saddle is raised as its reactants are, and any other by the mean of its two sides. There are no hydrogen bonds between unlike species, so NH3 and H2O are hindered too much. In 5678 of our rev-vdW-DF2 calculations of a fragment or a saddle in a layer of another, made after this rule was chosen, the mean rise was 0.52 eV, and 0.80 eV by this rule, whose mean error was 0.50 eV (77% of the rises' mean size). 40% of those layers were of O, CO, Cl or F, and 75% on pure metals. A full layer can jam, since a step's products need their whole size in it, which can give a false lack of growth. Growth can be very sensitive to those sizes: making one residue 7% smaller cut one cycle's a hundredfold, and giving fragments that differ only in H their own sizes, in place of one, moved some onsets by over 200 K, in several functionals alike. The model also assumes that H crowds only H, that bare metal atoms crowd only each other, that a co-reactant's own O, N, halogen, Si, B, Al or Zn species crowd only each other (but for O beside a halide or oxide precursor), and that all the rest crowd each other. In DFT's layers those groups do crowd each other. The assumption stands in for a real layer's defects and for reactions on top of it, so the groups' amounts can add up to more than a real face holds. One further run has a single group."}, "checks_against_measurements": ["This model missed our pass mark against published processes (70% of each outcome right, and temperatures within 50 K, better than guessing their median and 75% in order). So did an earlier version, whose cases guided its changes. It ran at its own doses, on flat faces, and is fitted to no case, but wasn't built blind to any. Growth counted, self-limited or not, at any temperature that the paper tried, unless one foreign solid stayed favoured. The figures are rev-vdW-DF2's. Its new cases are too few for a pass. Of 6 processes that grew the metal, it grew it in 3, but all of those are just old cases with one more dose. In 6 that grew an oxide or a nitride, it grew no metal, but nothing else either. For 7 precursors, its temperatures of decomposition were a mean 219 K from the published ones (42% of the absolute temperature; +162 K with its sign), or 120 K (23%; +40 K) if their carbon can become graphite, against 85 K for guessing their median. Many of the published ones are only upper bounds, and one is disputed. On the old cases, which are no test of the changes, it grew the metal in 19 of the 24 that did (RPBE in 4, and rev-vdW-DF2 in 2 if every adsorbate crowds every other), and wrongly in 3 of the 11 that didn't. It was off by 78 K (16%; +58 K) in 18 lowest reported temperatures of growth, against 47 K for guessing, and by 267 K (50%; +255 K) in 8 of decomposition, or 126 K (24%; +37 K) with graphite, against 86 K. Temperatures outside 50 to 650 °C count as those ends, and without graphite 9 of the 15 precursors didn't decompose below 650 °C. Most of the processes that grew the metal burn the ligands of Ru, Rh or Ir, and none confirms the model's growth from a chloride, or of a silicide or an aluminide.", "Against the tabulated enthalpies of 26 whole reactions of 12 precursors (halides, carbonyls and RuO₄), for each molecule of precursor, the mean absolute error was 1.57 eV (47% of the mean size) in rev-vdW-DF2, 1.59 (47%) in r²SCAN+rVV10, 1.94 (57%) in optB88-vdW and 1.76 (52%) in RPBE. Every one was too far uphill in every method, so the methods' spread doesn't show this error. VASP repeated three of them in all but RPBE, and was a further 0.05 to 0.36 eV uphill (2% to 13% of the error). In rev-vdW-DF2, 93 differences between them of over 0.3 eV (5.1 on average) were 15% off, and 95% had the right sign. So rev-vdW-DF2 missed our pass mark (0.5 eV and 15%). For 3 that burn two precursors' ligands, the mean absolute error was 5.53 eV (8.9% of the mean size) in rev-vdW-DF2, 4.46 (7.1%) in r²SCAN+rVV10, 5.67 (9.1%) in optB88-vdW and 4.88 (7.8%) in RPBE. So rev-vdW-DF2 missed our pass mark (the same).", "Against 15 barriers of small molecules on Ru, Rh, Ir and NiAl, derived from measurements (three are those of functionals that match molecular beams, one of them RPBE), the mean absolute error was 0.41 eV (46% of the mean size) in rev-vdW-DF2, 0.50 (55%) in r²SCAN+rVV10, 0.35 (39%) in optB88-vdW and 0.16 (18%) in RPBE. On average rev-vdW-DF2 put the 7 from the gas 0.56 eV (77%) too low, the 5 splittings on the surface 0.29 eV (31%) too low and the 3 recombinations 0.28 eV (22%) too high. In rev-vdW-DF2, 29 differences between them of over 0.2 eV (0.87 on average) were 58% off, and 86% had the right sign. So rev-vdW-DF2 missed our pass mark (0.2 eV and 25%, with differences under 50% off and 85% right in sign). RPBE met it. Trends between faces are barely tested. No measured case had a halogen, a precursor or a large ligand, or was on Mo or a silicide.", "Against 9 binding energies of H, O and small molecules on Ru, Rh and Ir, derived from measurements, the mean absolute error was 0.33 eV (29% of the mean size) in rev-vdW-DF2, 0.49 (43%) in r²SCAN+rVV10, 0.33 (29%) in optB88-vdW and 0.29 (25%) in RPBE. In rev-vdW-DF2, all of them were too strong. RPBE's error is mostly that of NH₃ and two alkanes, which it binds too weakly or not at all. In rev-vdW-DF2, 7 differences between them of over 0.2 eV (0.61 on average) were 25% off, and 100% had the right sign. So rev-vdW-DF2 missed our pass mark (0.2 eV and 25%, with differences under 50% off and 85% right in sign). Trends between faces are barely tested. No measured case had a halogen, a precursor or a large ligand, or was on Mo or a compound."], "this_network": {"fragments": 23, "steps": {"with a saddle": 29, "with an estimated top": 1, "dropped, since a fragment of theirs falls apart by itself": 1}, "layers": 7}, "how_steps_are_given": "Each functional's list is the reaction energy and the barrier (electronic, in eV), and log10 of the rate constant per second at 200, 300 and 400 °C. All are for the bare face, and count from reactants that lie apart, so crowding changes them. A rate is the constant times each reactant's coverage, and a landing's is for one site at its dose's pressure. The bonds and the prefactor are rev-vdW-DF2's, and the prefactor goes with the electronic barrier at 300 °C. The lists of fastest steps rank only scissions, chosen transfers and desorption, and not additions or most other reverse steps, which may be faster.", "cycle": {"simulation": "rev-vdW-DF2's at 150 °C", "outcome": "self-limited growth", "its last cycle's balance for each Ni atom, to two figures, without traces but with side reactions, which an endless supply of gas can make huge": "0.88 [NiCl2]2(g) + 0.34 SiCl4(g) + 1.6 H2(g) → 0.3 Ni3Si(s) + 0.77 NiCl2(g) + 0.082 Cl2(g) + 3.2 HCl(g)", "doubt": "For its gases to leave at 150 °C, the model's crowding has to weaken their binding: NiCl2's by at least 2.3 eV. On a real face they may stay, or react in another way.", "route": "One closed route along that cycle's net flows, for one unit of Ni3Si. Others run beside it, so its net reaction needn't be the balance.", "net": {"reaction": "3/2 [NiCl2]2(g) + SiCl4(g) + 5 H2(g) → Ni3Si(s) + 10 HCl(g)", "electronic energy, and free energy at 200, 300 and 400 °C with each gas at 1 bar, in eV": {"rev-vdW-DF2": [-1.52, -2.86, -3.15, -3.43], "r²SCAN+rVV10": [-0.19, -1.52, -1.81, -2.09], "optB88-vdW": [-0.72, -2.06, -2.34, -2.62], "RPBE": [-0.85, -2.19, -2.47, -2.75]}, "agreement": "The functionals agree on the sign at 300 °C, where they differ by up to 1.34 eV, or 55% of its mean size.", "by_other_methods": {"about": "Enthalpy at 298 K, partly from measurement. The gases and the solid's free atoms are in each method, in Gaussians, with rev-vdW-DF2's vibrations. The atoms condense by their elements' measured enthalpies of sublimation (CRC Handbook, 2000), and a compound forms from its elements in rev-vdW-DF2. It has no spin–orbit coupling, whose lowering of a heavy atom would put deposition further downhill. No rate or simulation uses it. Against the tabulated enthalpies of 12 reductions of gaseous halides and oxides by H₂, the mean absolute error was 0.46 eV (20% of the mean size) in ωB97M-V, 0.55 (23%) in ωB97M(2) and 0.35 (15%) in CCSD(T). So ωB97M-V missed our pass mark (0.5 eV and 15%). On the 26 reactions by which the slabs' methods were checked, the mean absolute error was 0.72 eV (21% of the mean size) in ωB97M-V, 0.85 (25%) in ωB97M(2) and 0.32 (9.4%) in CCSD(T). On the 3 that burn ligands, the mean absolute error was 1.68 eV (2.7% of the mean size) in ωB97M-V, 1.68 (2.7%) in ωB97M(2) and 0.32 (2.1%) in CCSD(T) (on the 1 that gave a value). No scored case had Rh or Ir. The double hybrid ωB97M(2) can break down on Ni and Co complexes: it gives 4.0 eV for Ni(CO)4 → Ni + 4 CO, over twice CCSD(T)'s 1.9. No scored case had Co.", "enthalpy_at_25_°C_eV": {"ωB97M-V": -0.49, "ωB97M(2)": 0.02}}}, "doses": [{"dose": "NiCl2", "sum": "3/2 [NiCl2]2(g) → 3 NiCl2*", "steps": [{"step": "[NiCl2]2(g) → 2 NiCl2*", "times": "3/2", "rev-vdW-DF2": [-6.69, 0.0, 3.5, 2.4, 1.1], "r²SCAN+rVV10": [0.0], "optB88-vdW": [-6.52, 0.0, 3.4, 2.2, 0.9], "RPBE": [-4.82, 0.0, 0.0, -1.1, -2.0]}]}, {"dose": "SiCl4", "sum": "SiCl4(g) → SiCl3* + Cl*", "steps": [{"step": "SiCl4(g) → SiCl4*", "rev-vdW-DF2": [-0.95, 0.0, 4.8, 4.8, 4.7], "r²SCAN+rVV10": [-1.14, 0.0, 4.8, 4.8, 4.7], "optB88-vdW": [-0.99, 0.0, 4.8, 4.8, 4.7], "RPBE": [0.09, 0.09, 0.0, 0.4, 0.7]}, {"step": "SiCl4* → SiCl3* + Cl*", "rev-vdW-DF2": [-1.15, 0.4, 8.4, 9.1, 9.6], "r²SCAN+rVV10": [-1.18, 0.45, 7.9, 8.7, 9.3], "optB88-vdW": [-1.1, 0.44, 8.0, 8.8, 9.3], "RPBE": [-1.02, 0.5, 7.3, 8.2, 8.8], "bonds_at_the_saddle": "Si–Cl 2.08 Å", "log10_prefactor": 12.6}]}, {"dose": "H2", "sum": "3 NiCl2* + SiCl3* + 5 H2(g) + Cl* → Ni3Si(s) + 10 HCl(g)", "steps": [{"step": "SiCl3* → SiCl2* + Cl*", "rev-vdW-DF2": [-0.22, 0.22, 10.3, 10.7, 10.9], "r²SCAN+rVV10": [-0.31, 0.11, 11.4, 11.6, 11.7], "optB88-vdW": [-0.08, 0.37, 8.7, 9.3, 9.8], "RPBE": [-0.03, 0.39, 8.4, 9.1, 9.6], "bonds_at_the_saddle": "Si–Cl 2.92 Å", "log10_prefactor": 12.6}, {"step": "SiCl2* → SiCl* + Cl*", "rev-vdW-DF2": [-0.13, 0.1, 11.6, 11.8, 11.9], "r²SCAN+rVV10": [-0.01, 0.17, 10.9, 11.2, 11.4], "optB88-vdW": [-0.16, 0.09, 11.8, 11.9, 12.0], "RPBE": [-0.35, 0.09, 11.7, 11.9, 12.0], "bonds_at_the_saddle": "Si–Cl 2.75 Å", "log10_prefactor": 12.7}, {"step": "H2(g) → H2*", "times": "5", "rev-vdW-DF2": [-0.58, 0.0, 5.8, 5.7, 5.7], "r²SCAN+rVV10": [-0.73, 0.0, 5.8, 5.7, 5.7], "optB88-vdW": [-0.52, 0.0, 5.8, 5.7, 5.7], "RPBE": [-0.37, 0.0, 5.8, 5.7, 5.7]}, {"step": "H2* → 2 H*", "times": "5", "rev-vdW-DF2": [0.04, 0.44, 9.3, 10.0, 10.5], "r²SCAN+rVV10": [0.05, 0.41, 9.6, 10.2, 10.7], "optB88-vdW": [0.09, 0.48, 8.9, 9.6, 10.2], "RPBE": [0.01, 0.48, 8.9, 9.7, 10.2], "bonds_at_the_saddle": "H–H 1.59 Å", "log10_prefactor": 13.9}, {"step": "NiCl2* → NiCl* + Cl*", "times": "4", "rev-vdW-DF2": [-0.18, 0.22, 10.5, 10.9, 11.2], "r²SCAN+rVV10": [-0.25, 0.22, 10.4, 10.8, 11.1], "optB88-vdW": [-0.13, 0.24, 10.2, 10.7, 11.0], "RPBE": [-0.12, 0.22, 10.4, 10.8, 11.1], "bonds_at_the_saddle": "Ni–Cl 2.87 Å", "log10_prefactor": 12.8}, {"step": "NiCl* + SiCl* → NiCl2* + Si*", "note": "Its top is the highest of several saddles.", "rev-vdW-DF2": [-0.03, 0.21, 10.0, 10.4, 10.7], "r²SCAN+rVV10": [-0.01, 0.22, 10.0, 10.4, 10.7], "optB88-vdW": [-0.05, 0.2, 10.1, 10.5, 10.8], "RPBE": [0.15, 0.46, 7.4, 8.2, 8.8], "bonds_at_the_saddle": "Ni–Cl 2.33 Å, Cl–Si 2.99 Å", "log10_prefactor": 12.3}, {"step": "NiCl* → Ni* + Cl*", "times": "3", "rev-vdW-DF2": [0.12, 0.25, 9.9, 10.3, 10.7], "r²SCAN+rVV10": [0.23, 0.35, 8.9, 9.5, 10.0], "optB88-vdW": [0.05, 0.2, 10.4, 10.8, 11.1], "RPBE": [0.07, 0.21, 10.3, 10.7, 11.0], "bonds_at_the_saddle": "Ni–Cl 3.02 Å", "log10_prefactor": 12.6}, {"step": "Cl* + H* → HCl*", "times": "10", "rev-vdW-DF2": [1.07, 1.12, 2.1, 4.2, 5.7], "r²SCAN+rVV10": [1.16, 1.21, 1.1, 3.4, 5.0], "optB88-vdW": [1.04, 1.11, 2.3, 4.4, 5.9], "RPBE": [0.94, 1.0, 3.4, 5.3, 6.7], "bonds_at_the_saddle": "Cl–H 1.34 Å", "log10_prefactor": 14.1}, {"step": "HCl* → HCl(g)", "times": "10", "rev-vdW-DF2": [0.49, 0.49, 9.5, 10.2, 10.7], "r²SCAN+rVV10": [0.6, 0.6, 8.3, 9.2, 9.9], "optB88-vdW": [0.49, 0.49, 9.5, 10.2, 10.7], "RPBE": [0.12, 0.12, 13.0, 13.1, 13.1], "log10_prefactor": 14.5}, {"step": "Ni* → Ni(s)", "times": "3", "reaction_energy_eV": {"rev-vdW-DF2": -0.06, "r²SCAN+rVV10": -0.2, "optB88-vdW": -0.02, "RPBE": 0.08}}, {"step": "3 Ni(s) + Si* → Ni3Si(s)", "reaction_energy_eV": {"rev-vdW-DF2": -1.34, "optB88-vdW": -1.21, "RPBE": -1.2}}]}]}, "competing_reactions": {"fastest_steps_of_each_reactant_and_ligand": {"NiCl2*": [{"step": "NiCl2* → NiCl* + Cl*", "values": "as above"}, {"step": "NiCl2* + Si* → NiCl* + SiCl*", "note": "Its top is the highest of several saddles.", "rev-vdW-DF2": [0.03, 0.25, 10.1, 10.5, 10.9], "r²SCAN+rVV10": [0.01, 0.23, 10.2, 10.6, 10.9], "optB88-vdW": [0.05, 0.25, 10.0, 10.5, 10.8], "RPBE": [-0.15, 0.32, 9.3, 9.9, 10.3], "bonds_at_the_saddle": "Ni–Cl 2.33 Å, Cl–Si 2.99 Å", "log10_prefactor": 12.7}, {"step": "NiCl2* + H* → NiCl* + HCl*", "rev-vdW-DF2": [0.89, 1.15, 3.5, 5.0], "r²SCAN+rVV10": [0.91, 1.25, 0.3, 2.6, 4.2], "optB88-vdW": [0.91, 1.16, 1.3, 3.4, 4.9], "RPBE": [0.83, 1.02, 2.8, 4.6, 5.9], "bonds_at_the_saddle": "Ni–Cl 4.22 Å, Cl–H 1.47 Å", "log10_prefactor": 13.6}, {"step": "NiCl2* → NiCl2(g)", "rev-vdW-DF2": [3.88, 3.88, -23.6, -16.5, -11.6], "r²SCAN+rVV10": [3.69, 3.69, -21.6, -14.9, -10.2], "optB88-vdW": [3.79, 3.79, -22.5, -15.7, -10.9], "RPBE": [2.74, 2.74, -11.5, -6.5, -3.1], "log10_prefactor": 17.6}], "SiCl4*": [{"step": "SiCl4* → SiCl3* + Cl*", "values": "as above"}, {"step": "SiCl4* → SiCl4(g)", "rev-vdW-DF2": [0.95, 0.95, 6.8, 8.4, 9.4], "r²SCAN+rVV10": [1.14, 1.14, 4.7, 6.6, 8.0], "optB88-vdW": [0.99, 0.99, 6.4, 8.0, 9.1], "RPBE": [-0.09, 0.0, 13.0, 13.1, 13.1], "log10_prefactor": 16.7}], "H2*": [{"step": "H2* → 2 H*", "values": "as above"}, {"step": "H2* → H2(g)", "rev-vdW-DF2": [0.58, 0.58, 9.0, 9.9, 10.6], "r²SCAN+rVV10": [0.73, 0.73, 7.4, 8.6, 9.5], "optB88-vdW": [0.52, 0.52, 9.7, 10.5, 11.1], "RPBE": [0.37, 0.37, 11.2, 11.7, 12.1], "log10_prefactor": 15.0}, {"step": "H2* + Cl* → HCl* + H*", "note": "Its top isn't a converged saddle, but is held where a learned potential's was.", "rev-vdW-DF2": [1.11, 1.12, 2.2, 4.1, 5.4], "r²SCAN+rVV10": [1.2, 1.24, 1.0, 3.1, 4.6], "optB88-vdW": [1.12, 1.16, 1.8, 3.8, 5.1], "RPBE": [0.95, 1.06, 2.9, 4.6, 5.9], "log10_prefactor": 14.0}]}, "the_precursor_alone": {"about": "One dose and purge of the precursor on the clean face at 400 °C, in rev-vdW-DF2's simulation.", "gases_given_off_less_taken_up_per_nm2": {"NiCl2(g)": -29, "Cl2(g)": 16, "SiCl4(g)": 5.0, "[NiCl2]2(g)": -0.12}, "left_on_each_nm2": {"Ni*": 3.8, "NiCl2*": 3.4, "Cl*": 0.57, "NiCl*": 0.13}, "doubt": "For its gases to leave at 400 °C, the model's crowding has to weaken their binding: Cl2's by at least 2.0 eV. On a real face they may stay, or react in another way.", "one_of_its_routes": "NiCl2(g) → Ni(s) + Cl2(g)", "steps": [{"step": "NiCl2(g) → NiCl2*", "rev-vdW-DF2": [-3.88, 0.0, 3.4, 3.8, 3.8], "r²SCAN+rVV10": [-3.69, 0.0, 3.2, 3.8, 3.8], "optB88-vdW": [-3.79, 0.0, 3.5, 3.8, 3.8], "RPBE": [-2.74, 0.0, 3.9, 3.8, 3.8]}, {"step": "NiCl2* → NiCl* + Cl*", "values": "as above"}, {"step": "NiCl* → Ni* + Cl*", "values": "as above"}, {"step": "2 Cl* → Cl2(g)", "note": "No minimum was found for Cl2*, whose pieces stand for it.", "rev-vdW-DF2": [4.29, 4.29, -29.4, -21.6, -16.1], "r²SCAN+rVV10": [4.76, 4.76, -34.3, -25.7, -19.6], "optB88-vdW": [4.29, 4.29, -29.3, -21.5, -16.0], "RPBE": [3.57, 3.57, -21.7, -15.2, -10.7], "log10_prefactor": 16.2}, {"step": "Ni* → Ni(s)", "values": "as above"}]}, "by_thermodynamics": {"about": "Each reactant's most favourable overall reaction by itself or with the film, whatever its rate, among the calculated solids and this network's gases, by rev-vdW-DF2's free energy at 300 °C.", "NiCl2": {"reaction": "55/14 Ni2Si(s) + NiCl2(g) → 2/7 Ni31Si12(s) + 1/2 SiCl4(g)", "electronic energy, and free energy at 200, 300 and 400 °C with each gas at 1 bar, in eV": {"rev-vdW-DF2": [-2.46, -1.95, -1.85, -1.75], "r²SCAN+rVV10": [-2.12, -1.62, -1.51, -1.41], "optB88-vdW": [-2.48, -1.97, -1.86, -1.76], "RPBE": [-1.92, -1.41, -1.31, -1.21]}, "agreement": "The functionals agree on the sign at 300 °C, where they differ by up to 0.55 eV, or 34% of its mean size."}, "SiCl4": "none", "H2": "none"}, "decomposition_in_the_gas": {"method": "Single points in Gaussian bases in our DFT code, on PBE0-D3(BJ) structures, for the single steps that a search with the learned potential OrbMol-v2 found likeliest. Saddles have transition-state theory's rates, and bonds that break without one a ceiling, from rejoining at every collision. The rates are for 10 Pa of the vapour in 100 Pa of N2, and are forward ones alone, so less is lost where the products rejoin. Surfaces, chains and routes of several steps aren't counted, and can be far faster. Against 5 measured rates of silanes' and aluminium alkyls' eliminations at high pressure, the rates were off by a mean factor of 18.1 in ωB97M-V, 19.8 in PBE0-D3(BJ) and 86.0 in r²SCAN-D4. As free-energy barriers, in ωB97M-V, 8 differences between them of over 0.2 eV (0.68 on average) were 29% off, and 100% had the right sign. So ωB97M-V missed our pass mark (tenfold, with differences under 50% off and 85% right in sign). No transition metal's rate was checked, nor the slowing at low pressure. These rates aren't in the simulation.", "NiCl2": {"fastest_at_400_°C": "NiCl2 → NiCl + Cl", "doubts": ["These are the rates of the route through single NiCl2 alone, and neither the vapour's rate nor a ceiling on it: at 300 °C it's mostly oligomers, which may decompose far faster by themselves."], "log10 of the calculated channels' forward rate per second at 200, 300 and 400 °C": {"ωB97M-V": [-29.8, -21.9, -16.8], "PBE0-D3(BJ)": [-31.4, -23.2, -17.9], "r²SCAN-D4": [-35.1, -26.2, -20.6], "ωB97M(2)": [-28.6, -20.9, -16.0], "CCSD(T)": [-32.5, -24.1, -18.7]}, "notes_on_the_results": {"doubts": ["The splitting of Ni2Cl4 isn't counted as decomposition. In ωB97M-V, under 0.1% of the formula units in 10 Pa are single NiCl2 at 100 °C, and 96.7% at 400 °C. The total lacks their reactions with each other, and the oligomers' own channels."]}}, "SiCl4": {"fastest_at_400_°C": "SiCl4 → SiCl3 + Cl", "log10 of a ceiling on the calculated channels' forward rate per second at 200, 300 and 400 °C": {"ωB97M-V": [-33.7, -25.2, -19.3], "PBE0-D3(BJ)": [-31.8, -23.6, -18.0], "r²SCAN-D4": [-31.6, -23.5, -17.9], "ωB97M(2)": [-33.3, -24.9, -19.1], "CCSD(T)": [-32.7, -24.4, -18.6]}}, "H2": {"fastest_at_400_°C": "H2 → 2 H", "log10 of a ceiling on the calculated channels' forward rate per second at 200, 300 and 400 °C": {"ωB97M-V": [-39.8, -31.6, -25.8], "PBE0-D3(BJ)": [-38.0, -30.1, -24.5], "r²SCAN-D4": [-39.4, -31.3, -25.6], "ωB97M(2)": [-39.8, -31.6, -25.8], "CCSD(T)": [-40.2, -31.9, -26.1]}}}}, "simulated_growth": {"about": "Simulated every 25 °C. Growth is the metal's atoms a nm² in the last cycle, and counts from 0.15. It's unlimited, as in chemical vapour deposition, if it's over 30 or if a dose of the precursor by itself still deposits over a quarter as much after 200 to 1,900 s of it, on the shared steps, which lack any traps or routes that this cycle's add. That deposit may then still be changing, by tenfold or more. What one reactant deposits otherwise is named at about that share, and etching is a net loss of the metal. Such rates assume an endless supply of gas. Self-limited growth needn't be saturated, since the cycle may clear the residues that stop a reactant by itself. A window is where growth is self-limited, the metal's share of the deposit is within 9 at.% of the film's, the precursor doesn't go on depositing with its residues, and no foreign solid is named. One is named only if it's favoured at the end of every dose (in unlimited growth, of the precursor's), among the elements and the incomplete set of compounds, nearly all binary, that were calculated. The face also has to hold over one atom a nm² of each of its foreign elements, even if only in whole ligands, so a solid may be favoured within a window too. Of several, the one that gains most for each of its atoms is named, though another may be more stable. All four functionals put every checked deposition from a halide, a carbonyl or RuO4 too far uphill, by about half of its enthalpy's mean size, so a lack of growth, or etching, may be false even where they agree.", "doubt": "For this halide the functionals may err downhill. rev-vdW-DF2's enthalpy of NiCl2(g) → Ni(s) + Cl2(g) at 25 °C is 0.29 eV, 63% under CCSD(T)'s 0.78 (which uses the metal's measured sublimation), and optB88-vdW's is near it. So their growth, above all by the precursor alone, may be false or begin too cold. Any metal from the precursor by itself grows at this compound face's rates, though it would soon cover the face, so such growth may be false. In rev-vdW-DF2 NiCl2's dose is over 10,000 times its vapour pressure at 50 to 275 °C, so it would probably just condense there. The model doesn't let it, so any growth there may be false. In rev-vdW-DF2 at 150 °C more of the metal goes into Ni3Si than into Ni2Si. It counts as the film because the whole deposit is within 9 at.% of its composition. Whether rev-vdW-DF2 has a window rests on which adsorbates are assumed to crowd each other.", "rev-vdW-DF2": {"outcomes": {"50 to 100 °C": "self-limited growth, off the film's composition", "125 to 150 °C": "self-limited growth", "175 °C": "self-limited growth, off the film's composition", "200 to 300 °C": "unlimited growth, off the film's composition, with solid NiCl2 favoured", "325 to 525 °C": "unlimited growth, off the film's composition", "550 to 625 °C": "unlimited growth", "650 °C": "etching; a dose converts or removes nearly all of the main solid within reach, so the amounts may depend on that assumed depth"}, "°C": [100, 150, 200, 250, 300, 350, 400], "Ni in a cycle": [0.73, 1.3, 2.2, 5.4, 9.9, 14, 19], "Si in a cycle": [0.13, 0.44, 0.095, 0.049, 0.072, 0.079, 0.12], "Ni from the precursor alone": [0, 0.089, 0.76, 3.0, 6.7, 11, 16]}, "r²SCAN+rVV10": {"outcomes": {"50 °C": "self-limited growth, off the film's composition, with solid NiCl2 favoured", "75 to 100 °C": "self-limited growth, off the film's composition", "125 °C": "self-limited growth", "150 to 200 °C": "self-limited growth; a dose converts or removes nearly all of the main solid within reach, so the amounts may depend on that assumed depth", "275 to 375 °C": "self-limited growth, off the film's composition", "400 °C": "self-limited growth, off the film's composition; a dose converts or removes nearly all of the main solid within reach, so the amounts may depend on that assumed depth", "425 to 575 °C": "self-limited growth; a dose converts or removes nearly all of the main solid within reach, so the amounts may depend on that assumed depth", "600 to 650 °C": "etching; a dose converts or removes nearly all of the main solid within reach, so the amounts may depend on that assumed depth"}, "°C": [100, 150, 200, 250, 300, 350, 400], "Ni in a cycle": [0.62, 2.2, 2.4, 2.4, 2.8, 2.0], "Si in a cycle": [0.16, 1.1, 1.7, 0.81, 0.11, 0.22, 0.64], "Ni from the precursor alone": [0, 0, 0.02, 0, 0, 0, 0]}, "optB88-vdW": {"outcomes": {"50 to 100 °C": "self-limited growth, off the film's composition", "200 to 325 °C": "self-limited growth, off the film's composition", "350 to 550 °C": "unlimited growth, off the film's composition", "575 to 650 °C": "etching; a dose converts or removes nearly all of the main solid within reach, so the amounts may depend on that assumed depth"}, "°C": [100, 150, 200, 250, 300, 350, 400], "Ni in a cycle": [0.65, 0.9, 1.6, 3.9, 4.8, 5.6], "Si in a cycle": [0.0062, 0.34, 0.061, 0.048, 0.062, 0.064, 0.077], "Ni from the precursor alone": [0, 0.03, 0.068, 0.3, 0.74, 2.4]}, "RPBE": {"outcomes": {"50 to 550 °C": "self-limited growth, off the film's composition", "575 °C": "no growth of Ni2Si", "600 to 650 °C": "etching"}, "°C": [100, 150, 200, 250, 300, 350, 400], "Ni in a cycle": [0.51, 1.6, 3.2, 3.2, 2.4, 2.3], "Si in a cycle": [0, 0, 0, 0, 0, 0, 0], "Ni from the precursor alone": [0, 0, 0, 0, 0, 0, 0]}, "rev-vdW-DF2, if every adsorbate crowds every other": {"50 to 150 °C": "no growth of Ni2Si, with solid NiCl2 favoured", "175 to 300 °C": "unlimited growth, off the film's composition, with solid NiCl2 favoured", "325 to 625 °C": "unlimited growth, off the film's composition", "650 °C": "unlimited growth"}, "rev-vdW-DF2, if a metal atom can join or leave the film with one halogen, as at a kink": {"50 to 100 °C": "self-limited growth, off the film's composition", "175 °C": "self-limited growth, off the film's composition", "200 to 300 °C": "unlimited growth, off the film's composition, with solid NiCl2 favoured", "325 to 525 °C": "unlimited growth, off the film's composition", "550 to 625 °C": "unlimited growth", "650 °C": "etching; a dose converts or removes nearly all of the main solid within reach, so the amounts may depend on that assumed depth"}}, "one_simulated_cycle": {"about": "Cycle 100 of rev-vdW-DF2's simulation at 150 °C, on each nm². Only the largest amounts are given.", "doses": [{"dose": "NiCl2", "gases_given_off_less_taken_up": {"[NiCl2]2(g)": -1.1, "NiCl2(g)": 0.49, "Cl2(g)": 0.11}, "left_after_its_purge": {"NiCl2*": 4.2, "Ni*": 2.6, "Cl*": 0.093}, "change_in_solids": {"Ni(s)": 0.71, "Ni3Si(s)": 0.12}}, {"dose": "SiCl4", "gases_given_off_less_taken_up": {"NiCl2(g)": 0.51, "SiCl4(g)": -0.44}, "left_after_its_purge": {"NiCl2*": 3.9, "Ni*": 2.5, "SiCl3*": 0.44, "Cl*": 0.13}, "change_in_solids": {"Ni(s)": -0.13}}, {"dose": "H2", "gases_given_off_less_taken_up": {"HCl(g)": 4.2, "H2(g)": -2.1}, "left_after_its_purge": {"NiCl*": 3.8, "Ni*": 1.3, "NiCl2*": 0.65, "Cl*": 0.066}, "change_in_solids": {"Ni(s)": -0.57, "Ni3Si(s)": 0.28}}]}, "simulated_window_up_to_400_°C": {"rev-vdW-DF2": "125 to 150 °C", "r²SCAN+rVV10": "125 to 250 °C", "optB88-vdW": "125 to 175 °C", "RPBE": "none", "agreement": "The functionals disagree on whether there is one.", "rev-vdW-DF2, if every adsorbate crowds every other": "none", "rev-vdW-DF2, if a metal atom can join or leave the film with one halogen, as at a kink": "125 to 150 °C", "caveat": "Within rev-vdW-DF2's window, a long dose of the precursor by itself favours solid NiCl2. So it would condense at this pressure.", "solids_within_a_cycle": "At 150 °C rev-vdW-DF2 favours solid NiCl2 after NiCl2, by 0.24 eV an atom; and NiCl2 after SiCl4, by 0.08 eV an atom. The model keeps such atoms on top, for another dose to remove, so a real film may be less pure, or that solid.", "self-limited growth, without the window's other conditions": {"rev-vdW-DF2": "50 to 175 °C", "r²SCAN+rVV10": "50 to 400 °C", "optB88-vdW": "50 to 325 °C", "RPBE": "50 to 400 °C"}}}